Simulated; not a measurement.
{"formula": "ZnPdGaO4", "space_group": "C2/m", "property": "lattice thermal conductivity", "of": {"temperature_K": 300}, "method": {"name": "the phonons' Boltzmann equation with three-phonon, four-phonon and isotope scattering but none by electrons or spins, and wave-like tunnelling between branches, on forces from r²SCAN", "program": "The DFT code, phono3py 4.13 and FourPhonon 1.3, with our own scripts for the force constants", "known_error": "In our test of r²SCAN near 300 K on 44 crystals that are bonded in three dimensions, it lay typically 13% above single crystals' measured values and 50% above polycrystals', and one in ten was off by a factor of 2. None of those was a metal or a magnet, or held hydrogen."}, "notes": ["The crystal is taken as perfectly ordered, and any mixing of its elements on one kind of site, as in a solid solution, would usually lower the conductivity, and greatly if their masses differ widely.", "The conductivity is a mean over directions, for the perfect lattice as it is at 0 K, whether or not that survives to this temperature.", "The force constants were fitted to the forces in 46 randomly displaced supercells, without the long-range forces of Born charges, which need a gap.", "The forces are those of the antiferromagnetic state that was calculated, at 0 K. Heat that the spins carry is left out, and so is their scattering of phonons. That scattering would lower the lattice's part, above all where the spins are disordered.", "In r²SCAN the crystal has no gap, or one of under 0.1 eV. Heat that electrons carry, which is most of a good metal's, is left out, and so is their scattering of phonons. In our test, InAs, InSb and black phosphorus, whose calculated gaps are under 0.1 eV, came within 13% of their measured conductivities. Cu, TiC and θ-TaN came within 15% of the lattice's part in published calculations that have that scattering, but W was 4 times as high. Al was about 2 to 3.5 times as high as published even without it. TiN, HfN, TaC and NbC, which were checked for their high values, were 4 to 9 times as high as published lattice parts.", "The strongest bonds set the cubic forces' share, which says little of a loosely held atom.", "The carriers' medians are weighted by the heat that each mode carries, and that of the free path needn't be the product of the other two. These medians follow whichever modes still carry the heat, so more scattering can raise them.", "Branches are counted from the lowest at each wavevector.", "The phonons' mesh has 490 wavevectors, and a listed mode's share of the heat is that of all its equivalent wavevectors together. The modes nearest Γ also stand for the longer waves that the mesh misses, so their shares, and those of the lowest frequencies, depend on the mesh.", "Tunnelling between branches is in the conductivity, and is left out of the shares of the heat and of the medians.", "An element's sites are numbered in the order in which the structure lists them.", "The heat capacity and the diffusivity too are the vibrations' alone.", "The supercells' electrons are smeared by 0.2 eV, which weakens any anomaly that comes from the Fermi surface.", "Wavevectors q are in the reciprocal axes of the conventional cell.", "The remaining notes are on the crystal's structure and ground state.", "Without a U, r²SCAN can turn an insulating oxide or halide with moments into a metal.", "r²SCAN can give a metal moments that are too large, or that the real one lacks, and can choose the wrong order."], "values": {"conductivity_W_per_m_K": 8.4, "conductivity_by_axis_W_per_m_K": {"a": 9.3, "b": 8.5, "c": 8.5}, "principal_conductivities_W_per_m_K": [7.5, 8.5, 9.4], "isotopically_pure_conductivity_W_per_m_K": 8.5, "conductivity_in_100_nm_grains_W_per_m_K": 5.2, "conductivity_by_axis_within_one_100_nm_grain_W_per_m_K": {"a": 5.9, "b": 4.8, "c": 5.3}, "frequency_below_which_heat_is_carried_in_100_nm_grains_cm-1": {"50%": 86, "90%": 212}, "percent_of_heat_by_the_lowest_three_branches_in_100_nm_grains": 73, "lattice_thermal_diffusivity_mm2_per_s": 2.9, "isochoric_heat_capacity_MJ_per_m3_K": 2.96, "heat_carriers": {"median_free_path_nm": 51, "median_speed_km_per_s": 3.3, "median_lifetime_ps": 14, "percent_of_heat_capacity_that_carries_half_the_heat": 0.65}, "frequency_below_which_heat_is_carried_cm-1": {"50%": 71, "90%": 176}, "percent_of_heat_by_frequency_cm-1": {"0 to 50": 29, "50 to 75": 28, "75 to 100": 18, "100 to 125": 10, "125 to 150": 3, "150 to 175": 3, "175 to 200": 3, "200 to 225": 2, "225 to 250": 1, "over 250": 4}, "percent_of_heat_by_branch": {"1": 17, "2": 40, "3": 27, "4": 2, "5": 1, "6": 1, "7 to 42": 13}, "modes_that_carry_the_most_heat": [{"branch": 2, "at": "q = (0, 1/7, 0)", "equivalent_wavevectors": 2, "frequency_cm-1": 27, "speed_km_per_s": 3.5, "lifetime_ps": 190, "percent_of_heat": 5.7}, {"branch": 3, "at": "q = (1/5, 0, −1/7)", "equivalent_wavevectors": 2, "frequency_cm-1": 53, "speed_km_per_s": 6.3, "lifetime_ps": 43, "percent_of_heat": 4.4}, {"branch": 3, "at": "q = (0, 1/7, 0)", "equivalent_wavevectors": 2, "frequency_cm-1": 48, "speed_km_per_s": 6.0, "lifetime_ps": 42, "percent_of_heat": 3.8}, {"branch": 3, "at": "q = (1/5, 1/7, 0)", "equivalent_wavevectors": 4, "frequency_cm-1": 72, "speed_km_per_s": 6.3, "lifetime_ps": 21, "percent_of_heat": 3.6}, {"branch": 1, "at": "q = (1/5, 1/7, −1/7)", "equivalent_wavevectors": 4, "frequency_cm-1": 37, "speed_km_per_s": 3.2, "lifetime_ps": 69, "percent_of_heat": 3.0}, {"branch": 1, "at": "q = (1/5, 0, 0)", "equivalent_wavevectors": 2, "frequency_cm-1": 27, "speed_km_per_s": 3.3, "lifetime_ps": 97, "percent_of_heat": 2.6}, {"branch": 2, "at": "q = (1/5, 0, −1/7)", "equivalent_wavevectors": 2, "frequency_cm-1": 29, "speed_km_per_s": 3.7, "lifetime_ps": 74, "percent_of_heat": 2.5}, {"branch": 3, "at": "q = (1/5, 0, 0)", "equivalent_wavevectors": 2, "frequency_cm-1": 49, "speed_km_per_s": 6.2, "lifetime_ps": 22, "percent_of_heat": 2.1}], "heat_capacity_weighted_anharmonic_linewidth_percent_of_frequency": 2.9, "cubic_forces_at_classical_thermal_displacements_percent_of_harmonic": 17, "four_phonon_percent_of_heat_carrying_phonons_scattering": 3, "tunnelling_percent_of_conductivity": 6}, "structure": {"cell": {"a": 10.256, "b": 6.074, "c": 6.03, "beta": 125.04}, "sites": [["Zn", "4i", 0.3789, 0, 0.6223], ["Pd", "4e", 0.25, 0.25, 0], ["Ga", "2a", 0, 0, 0], ["Ga", "2c", 0, 0, 0.5], ["O", "4i", 0.2276, 0, 0.7138], ["O", "4i", 0.236, 0, 0.2144], ["O", "8j", 0.0091, 0.2236, 0.7611]], "relaxed_in": "r²SCAN", "starting_structure": "a calculated one from the Alexandria database"}, "ground_state": {"method": "r²SCAN", "program": "dft", "energy_above_hull_meV_per_atom": 84, "magnetic_order": "antiferromagnetic"}, "notes_on_the_results": {"notes": ["The direction of the lowest principal value lies 11° from the normal to a and b.", "The conductivity would be 3% higher without four-phonon scattering, and unchanged in the relaxation-time approximation.", "Our own correction for the longest sound waves, which phono3py's mesh samples poorly, gives 15% of the conductivity.", "The grains' walls are taken to scatter every phonon. The conductivity in grains includes 0.52 W/(m K) of tunnelling, which was calculated again with the walls' scattering added to the modes' widths. The values by axis within one grain include tunnelling.", "Tunnelling isn't calculated again for the mean values without four-phonon scattering and with one isotope of each element, but is held at 0.52 W/(m K).", "By the fitted force constants, the lowest optical mode at Γ is 131 cm⁻¹, with 56% of its kinetic energy on Ga (34% on Ga1 and 22% on Ga2) and 34% on Pd; and the lowest mode of the waves that double the cell, at q = (1/2, 1/2, 0), is 65 cm⁻¹, with 39% of its kinetic energy on Ga (24% on Ga1 and 16% on Ga2), 23% on O (11% on O3), 23% on Pd and 14% on Zn. A mode can be low because its atoms are heavy, so these shares needn't show which atom is held most loosely. But a separate calculation by frozen waves gave 51 cm⁻¹ for the lowest mode of the waves that double the cell. So at least one of the two calculations is off there, and the conductivity may be too.", "A separate calculation of its harmonic spectrum, by frozen waves, found no imaginary mode at its own wavevectors.", "The remaining notes are on the crystal's structure and ground state.", "The crystal's relaxation began in space group Imma with 14 atoms in the primitive cell, and didn't keep that symmetry."]}, "run_times": {"this_property": ["Drawing of randomly displaced supercells: 2 s on 4 vCPUs (AMD EPYC).", "r²SCAN single point, 54 runs (spin-polarised): from 41 s (112 atoms, 12 k-points) to 11 min (140 atoms, 48 k-points) on 16 vCPUs, summing to 3.3 h.", "phono3py and FourPhonon, phonon Boltzmann transport with three-phonon scattering and randomly sampled four-phonon processes, after a fit of force constants to given forces (14 atoms, 490 three-phonon q-points): 7.0 min on 16 vCPUs (AMD EPYC).", "Together these used 55 vCPU-hours."]}}